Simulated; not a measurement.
{"formula": "Sr6Co3ScO12", "space_group": "P1", "property": "altermagnetism and spin splitting", "method": {"name": "r²SCAN+U (U = 2.3 eV on Co)", "program": "dft", "known_error": "Its classing of a given order agreed with a second analysis for all 137 antiferromagnets in our tests, so it is as sure as the calculated order and structure."}, "notes": ["These values belong to the calculated collinear order, which may well not be the real one, and another order would have others.", "The remaining notes are on the crystal's structure and ground state.", "In our tests on oxides, the gap in r²SCAN with a U missed measured ones by 0.5 eV on average, and was about as often too wide as too narrow.", "r²SCAN+U can choose the wrong magnetic order, or give one to a crystal that really has none.", "With a U, an order of the d orbitals can distort a crystal far more than it really does."], "caution": "The crystal's structure or ground state is in some doubt; see the notes after the results.", "structure": {"cell": {"a": 6.563, "b": 6.576, "c": 6.587, "alpha": 93.36, "beta": 93.43, "gamma": 93.48}, "sites": [["Sr", "1a", 0, 0, 0], ["Sr", "1a", 0.1294, 0.8692, 0.5035], ["Sr", "1a", 0.3663, 0.3647, 0.266], ["Sr", "1a", 0.4982, 0.2353, 0.7648], ["Sr", "1a", 0.6316, 0.7346, 0.6346], ["Sr", "1a", 0.8701, 0.4957, 0.1319], ["Co", "1a", 0.2476, 0.6141, 0.8838], ["Co", "1a", 0.752, 0.1164, 0.3846], ["Co", "1a", 0.9969, 0.3717, 0.6306], ["Sc", "1a", 0.4996, 0.8657, 0.134], ["O", "1a", 0.0316, 0.2066, 0.3488], ["O", "1a", 0.1568, 0.3349, 0.9172], ["O", "1a", 0.2143, 0.7084, 0.1668], ["O", "1a", 0.2752, 0.5183, 0.6035], ["O", "1a", 0.3427, 0.8975, 0.8473], ["O", "1a", 0.4678, 0.0234, 0.4205], ["O", "1a", 0.5319, 0.5798, 0.9759], ["O", "1a", 0.6564, 0.1519, 0.1018], ["O", "1a", 0.7224, 0.3972, 0.4798], ["O", "1a", 0.7849, 0.8328, 0.2919], ["O", "1a", 0.8452, 0.0866, 0.6641], ["O", "1a", 0.9672, 0.6483, 0.7919]], "relaxed_in": "r²SCAN+U (U = 2.3 eV on Co)", "starting_structure": "a guess, made by putting other elements into another crystal's structure, and relaxing or resizing it with learned potentials"}, "values": {"is_altermagnet": false, "largest_spin_moment_within_a_sphere_μB": 2.95}, "ground_state": {"method": "r²SCAN+U", "program": "dft", "energy_above_hull_meV_per_atom": 1, "magnetic_order": "antiferromagnetic", "kind_of_order_is_decided_in_this_method": false}, "notes_on_the_results": {"notes": ["In the calculated order, spins are opposed in 1/3 of the Co3–Co3 pairs at 6.58 Å and in 2/3 at 9.02 Å. An element's sites are numbered as they come in the structure. The real crystal's pattern can be another.", "It isn't an altermagnet, since a translation takes one spin's atoms to the other's, which makes the two spins' bands the same at every k-point. None of the orders that were searched is one.", "The remaining notes are on the crystal's structure and ground state.", "The crystal's structure is within 0.1 Å of space group R32.", "The crystal's relaxation began in space group R32 with 22 atoms in the primitive cell, and didn't keep that symmetry."]}}